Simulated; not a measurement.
{"material": "Hf₂Cu on H-terminated diamond(110)", "family": "contacts to diamond", "design": {"semiconductor": "diamond", "face": "(110)", "contact": "Hf2Cu", "termination": "H"}, "name": "Hf₂Cu on H-terminated diamond(110)", "semiconductor": "diamond", "semiconductor_face": "(110)", "contact": "Hf2Cu", "contact_structure": "relaxed from COD 1524980", "contact_space_group": "I4/mmm", "spin": "none, so any magnetic order is left out", "terminating_element": "H", "segregated_element": null, "method": "Periodic cells of alternating semiconductor and contact, each with two interfaces and its own orientation of the contact, which takes the strain. The learned potential PET-MAD chose each cell's endings and arrangement. Our DFT code then relaxed all but the semiconductor's middle in r²SCAN (PAW, 480 eV). A barrier joins r²SCAN's Fermi level to the bulk's HSE06 band edges through the electrostatic potential in that middle, with spin–orbit coupling in the valence edge. It and the interface energy are means of the cell's two interfaces. The interface energy is against the bulk semiconductor and the strained contact, whose strain energy is the learned potential's, at the chemical potentials given, which are in the middle of any range that is left free, and against the pure element for any added atoms. That with no reservoir has each cell at the potentials that favour it least, of those that the two crystals allow. A relaxation has settled once its forces are under 0.12 eV/Å and the next step promises under 0.03 eV, or once they are under 0.35 eV/Å and two steps have gained under 0.03 eV.", "check_against_measurements": {"summary": "This method failed its comparison with measurements on such contacts. Against published hole barriers of 38 contacts on bare or terminated diamond, it was 0.62 eV off (root mean square), and 0.31 eV too high on average. The difference between two contacts or terminations was 0.66 eV off, which ties with the 0.67 eV of predicting none. Compounds and interface energies are unchecked. That comparison came before terminated faces were made to keep their order, and a rerun of most of those cases was no better. The calculated gap is 5.30 eV, against a measured 5.47 (as quoted by Baumann and Nemanich, Journal of Applied Physics 83, 2072, 1998). So these values are this method's, and aren't known to be a real contact's.", "properties": {}}, "notes": ["every interface is clean and at 0 K; the search lets the outer 3 to 4 Å of each crystal mix, which for a reactive metal can take up most or all of the contact, as that may be only 11 Å thick", "the search is short and can miss the lowest arrangement, and the barriers have no image lowering or band bending", "the k-mesh is shifted to leave out the zone's centre, so states at a band's very edge aren't sampled; a negative barrier means that the Fermi level lies in the band, and its size is rough", "VASP supplied the band edges' small steps from the k-mesh to the true extrema, and the spin–orbit shift", "each face has one terminating atom for each of its outer atoms, and the search favoured arrangements that keep that layer on it under the contact"], "caution": "Some of these results are doubtful; see the notes after them.", "electron_barrier_eV": 4.84, "hole_barrier_eV": 0.46, "hse06_band_gap_eV": 5.3, "interface_energy_J_per_m2": 1.09, "interface_energy_with_no_reservoir_J_per_m2": 1.23, "values_are": "means over the cells", "cells_without_a_result": 0, "barrier_standard_error_eV": 0.1, "barrier_standard_error_is": "from the 0.14 eV by which such a contact's cells usually scatter", "chemical_potentials_against_the_elements_eV": {"C": 0.0, "Hf": -0.12, "Cu": -0.23}, "cells": [{"contact_face": "(001)", "contact_strains_percent": [7.0, 0.8], "area_angstrom2": 53.8, "formula": "C180H24Cu20Hf30", "electron_barrier_eV": 4.85, "hole_barrier_eV": 0.45, "interface_energy_J_per_m2": 0.92, "k_mesh": [4, 4, 1], "largest_force_eV_per_angstrom": 0.113, "relaxation_settled": true, "thickest_mixed_layer_angstrom": 0.0, "contact_atoms": 50, "contact_atoms_over_3.6_angstrom_from_the_semiconductors": 44, "structure_from_the_learned_potential": {"lattice_angstrom": [[0.0, 7.121, 0.0], [-7.553, 0.0, 0.0], [-0.644, -0.403, 39.441]], "species": ["Hf", "Hf", "Hf", "Hf", "Hf", "Cu", "Cu", "Cu", "Cu", "Cu", "H", "H", "H", "H", "H", "H", "H", "H", "H", "H", "H", "H", "C", "C", "C", "C", "C", "C", "C", "C", "C", "C", "C", "C", "C", "C", "C", "C", "C", "C", "C", "C", "C", "C", "C", "C", "C", "C", "C", "C", "C", "C", "C", "C", "C", "C", "C", "C", "C", "C", "C", "C", "C", "C", "C", "C", "C", "C", "C", "C", "C", "C", "C", "C", "C", "C", "C", "C", "C", "C", "C", "C", "C", "C", "C", "C", "C", "C", "C", "C", "C", "C", "C", "C", "C", "C", "C", "C", "C", "C", "C", "C", "C", "C", "C", "C", "C", "C", "C", "C", "C", "C", "C", "C", "C", "C", "C", "C", "C", "C", "C", "C", "C", "C", "C", "C", "C", "C", "C", "C", "C", "C", "C", "C", "C", "C", "C", "C", "C", "C", "C", "C", "C", "C", "C", "C", "C", "C", "C", "C", "C", "C", "C", "C", "C", "C", "C", "C", "C", "C", "C", "C", "C", "C", "C", "C", "C", "C", "C", "C", "C", "C", "C", "C", "C", "C", "C", "C", "C", "C", "C", "C", "C", "C", "C", "C", "C", "C", "C", "C", "C", "C", "C", "C", "C", "C", "C", "C", "C", "C", "C", "C", "H", "H", "H", "H", "H", "H", "H", "H", "H", "H", "H", "H", "Cu", "Cu", "Cu", "Cu", "Cu", "Hf", "Hf", "Hf", "Hf", "Hf", "Hf", "Hf", "Hf", "Hf", "Hf", "Cu", "Cu", "Cu", "Cu", "Cu", "Hf", "Hf", "Hf", "Hf", "Hf", "Hf", "Hf", "Hf", "Hf", "Hf", "Cu", "Cu", "Cu", "Cu", "Cu", "Hf", "Hf", "Hf", "Hf", "Hf"], "cartesian_positions_angstrom": [[-6.978, 1.141, -14.085], [-5.498, 5.417, -14.082], [-2.464, 6.842, -14.081], [-3.962, 2.561, -14.055], [-0.958, 3.998, -14.05], [-6.227, 3.276, -12.599], [-4.722, 0.39, -12.586], [-3.285, 4.747, -12.592], [-1.634, 1.801, -12.59], [-0.207, 6.188, -12.585], [-1.259, 1.212, -10.338], [-3.777, 4.771, -10.343], [-2.518, 6.801, -10.333], [-7.548, 3.25, -10.327], [-5.035, 6.803, -10.336], [-2.512, 3.246, -10.336], [0.0, 6.799, -10.335], [-1.257, 4.759, -10.329], [-5.035, 3.241, -10.334], [-3.776, 1.208, -10.329], [-6.3, 1.207, -10.329], [-6.286, 4.765, -10.332], [-2.517, 6.211, -9.41], [-1.259, 5.356, -9.409], [-1.259, 1.804, -9.407], [-2.517, 2.655, -9.412], [-7.551, 2.654, -9.406], [-3.776, 5.361, -9.41], [-3.776, 1.802, -9.406], [-7.553, 6.208, -9.404], [-5.035, 6.211, -9.407], [-5.037, 2.652, -9.408], [-6.292, 5.358, -9.41], [-6.295, 1.799, -9.407], [-1.259, 0.886, -8.182], [-3.777, 4.448, -8.183], [-2.516, 0.003, -8.182], [-2.518, 3.564, -8.181], [-1.258, 4.446, -8.179], [-3.775, 0.886, -8.182], [-7.553, 0.005, -8.18], [-5.035, 7.127, -8.185], [-5.035, 3.563, -8.179], [-7.551, 3.567, -8.179], [-6.291, 4.449, -8.179], [-6.294, 0.888, -8.178], [-1.257, 1.782, -6.922], [-2.515, 2.674, -6.92], [-1.255, 5.34, -6.922], [-2.513, 6.232, -6.922], [-3.774, 5.343, -6.923], [0.002, 6.231, -6.921], [0.0, 2.674, -6.922], [-3.773, 1.781, -6.924], [-5.034, 6.234, -6.924], [-6.294, 1.784, -6.92], [-5.033, 2.672, -6.918], [-6.292, 5.342, -6.92], [-2.516, 3.561, -5.66], [-2.517, 7.124, -5.664], [-1.256, 0.891, -5.664], [-5.033, 3.563, -5.66], [0.003, 7.122, -5.664], [-7.552, 3.562, -5.661], [-3.777, 0.89, -5.666], [-6.291, 0.891, -5.664], [-5.034, 7.12, -5.663], [-1.258, 4.453, -5.662], [-3.774, 4.452, -5.665], [-6.293, 4.452, -5.662], [-2.516, 2.669, -4.403], [-3.775, 1.778, -4.406], [-5.034, 2.669, -4.404], [0.002, 2.67, -4.404], [-2.518, 6.233, -4.406], [-1.257, 1.779, -4.404], [-3.775, 5.34, -4.405], [-6.293, 1.779, -4.404], [-5.034, 6.231, -4.404], [-1.258, 5.342, -4.402], [0.001, 6.233, -4.405], [-6.294, 5.341, -4.404], [0.0, 0.0, -3.147], [-1.259, 4.451, -3.147], [0.0, 3.561, -3.147], [-1.259, 0.89, -3.147], [-5.036, 0.0, -3.147], [-6.294, 4.451, -3.147], [-5.036, 3.561, -3.147], [-6.294, 0.89, -3.147], [-2.518, 0.0, -3.147], [-3.777, 4.451, -3.147], [-2.518, 3.561, -3.147], [-3.777, 0.89, -3.147], [-6.294, 1.78, -1.888], [0.0, 6.231, -1.888], [-6.294, 5.341, -1.888], [0.0, 2.67, -1.888], [-3.777, 1.78, -1.888], [-5.036, 6.231, -1.888], [-3.777, 5.341, -1.888], [-5.036, 2.67, -1.888], [-1.259, 1.78, -1.888], [-2.518, 6.231, -1.888], [-1.259, 5.341, -1.888], [-2.518, 2.67, -1.888], [-5.036, 3.561, -0.629], [-6.294, 0.89, -0.629], [-5.036, 0.0, -0.629], [-6.294, 4.451, -0.629], [-2.518, 3.561, -0.629], [-3.777, 0.89, -0.629], [-2.518, 0.0, -0.629], [-3.777, 4.451, -0.629], [0.0, 3.561, -0.629], [-1.259, 0.89, -0.629], [0.0, 0.0, -0.629], [-1.259, 4.451, -0.629], [-3.777, 5.341, 0.629], [-5.036, 2.67, 0.629], [-3.777, 1.78, 0.629], [-5.036, 6.231, 0.629], [-1.259, 5.341, 0.629], [-2.518, 2.67, 0.629], [-1.259, 1.78, 0.629], [-2.518, 6.231, 0.629], [-6.294, 5.341, 0.629], [-7.553, 2.67, 0.629], [-6.294, 1.78, 0.629], [-7.553, 6.231, 0.629], [-2.518, 0.0, 1.888], [-3.777, 4.451, 1.888], [-2.518, 3.561, 1.888], [-3.777, 0.89, 1.888], [0.0, 0.0, 1.888], [-1.259, 4.451, 1.888], [0.0, 3.561, 1.888], [-1.259, 0.89, 1.888], [-5.036, 0.0, 1.888], [-6.294, 4.451, 1.888], [-5.036, 3.561, 1.888], [-6.294, 0.89, 1.888], [-1.259, 1.78, 3.147], [-2.518, 6.231, 3.147], [-1.259, 5.341, 3.147], [-2.518, 2.67, 3.147], [-6.294, 1.78, 3.147], [-7.553, 6.231, 3.147], [-6.294, 5.341, 3.147], [-7.553, 2.67, 3.147], [-3.777, 1.78, 3.147], [-5.036, 6.231, 3.147], [-3.777, 5.341, 3.147], [-5.036, 2.67, 3.147], [-3.779, 0.889, 4.402], [-5.039, 0.001, 4.403], [-2.519, 3.564, 4.402], [-6.293, 4.448, 4.4], [-7.554, 3.563, 4.403], [-6.298, 0.892, 4.406], [-7.556, 0.002, 4.403], [-3.778, 4.454, 4.404], [-1.26, 0.894, 4.405], [-1.26, 4.452, 4.405], [-2.518, 0.002, 4.403], [-5.034, 3.56, 4.404], [-0.001, 2.672, 5.661], [-6.297, 5.34, 5.658], [-5.04, 6.231, 5.66], [-2.518, 2.675, 5.663], [-3.774, 1.78, 5.66], [-7.552, 6.234, 5.661], [-1.259, 5.346, 5.66], [-5.033, 2.672, 5.665], [-2.52, 6.233, 5.662], [-3.779, 5.344, 5.662], [-6.294, 1.783, 5.664], [-1.261, 1.782, 5.664], [-7.556, 0.004, 6.924], [-6.294, 4.45, 6.923], [-5.034, 0.003, 6.92], [-2.514, 7.125, 6.926], [-1.257, 4.451, 6.918], [-2.518, 3.572, 6.922], [-3.78, 4.452, 6.922], [-5.036, 3.566, 6.926], [-7.553, 3.566, 6.923], [-6.294, 0.884, 6.92], [-3.774, 0.886, 6.921], [-1.258, 0.891, 6.924], [-7.552, 6.212, 8.152], [-2.516, 6.209, 8.153], [-6.293, 5.36, 8.155], [-1.257, 5.359, 8.149], [-3.774, 5.358, 8.155], [-6.292, 1.797, 8.148], [-5.033, 2.651, 8.152], [-3.774, 1.801, 8.15], [-5.034, 6.212, 8.149], [-2.513, 2.654, 8.148], [-7.552, 2.648, 8.148], [-1.258, 1.798, 8.156], [-7.556, 6.809, 9.076], [-3.78, 1.209, 9.075], [-1.251, 4.766, 9.073], [-5.03, 3.246, 9.076], [-3.772, 4.771, 9.081], [-2.508, 3.248, 9.076], [-6.297, 1.209, 9.074], [-5.037, 6.806, 9.07], [-7.549, 3.237, 9.072], [-6.295, 4.768, 9.09], [-1.262, 1.203, 9.078], [-2.509, 6.799, 9.087], [-0.087, 0.724, 11.299], [-1.622, 3.616, 11.299], [-3.051, 6.42, 11.303], [-4.644, 2.197, 11.305], [-6.13, 4.989, 11.307], [-2.354, 1.451, 12.765], [-5.367, 0.025, 12.763], [-6.895, 2.871, 12.772], [-3.862, 4.299, 12.781], [-0.834, 5.719, 12.786], [-0.084, 0.741, 14.813], [-6.124, 5.015, 14.814], [-4.62, 2.16, 14.81], [-3.106, 6.443, 14.812], [-1.598, 3.582, 14.819], [-2.358, 1.454, 16.432], [-0.841, 5.725, 16.415], [-6.882, 2.878, 16.421], [-5.373, 0.031, 16.431], [-3.864, 4.3, 16.415], [-0.083, 0.739, 18.059], [-6.126, 5.01, 18.061], [-4.614, 2.165, 18.064], [-3.104, 6.432, 18.06], [-1.593, 3.588, 18.065], [-2.35, 1.449, 20.079], [-0.836, 5.729, 20.08], [-6.881, 2.876, 20.082], [-5.372, 0.028, 20.077], [-3.859, 4.306, 20.083], [-4.615, 2.168, 21.701], [-3.106, 6.44, 21.724], [-1.597, 3.587, 21.697], [-0.089, 0.743, 21.725], [-6.128, 5.012, 21.722], [-2.347, 1.462, 23.332], [-0.845, 5.715, 23.323], [-6.88, 2.876, 23.331], [-5.363, 0.031, 23.319], [-3.859, 4.29, 23.334]]}, "structure_relaxed_in_r2scan": {"lattice_angstrom": [[0.0, 7.121, 0.0], [-7.553, 0.0, 0.0], [-0.649, -0.405, 39.946]], "species": ["Hf", "Hf", "Hf", "Hf", "Hf", "Cu", "Cu", "Cu", "Cu", "Cu", "H", "H", "H", "H", "H", "H", "H", "H", "H", "H", "H", "H", "C", "C", "C", "C", "C", "C", "C", "C", "C", "C", "C", "C", "C", "C", "C", "C", "C", "C", "C", "C", "C", "C", "C", "C", "C", "C", "C", "C", "C", "C", "C", "C", "C", "C", "C", "C", "C", "C", "C", "C", "C", "C", "C", "C", "C", "C", "C", "C", "C", "C", "C", "C", "C", "C", "C", "C", "C", "C", "C", "C", "C", "C", "C", "C", "C", "C", "C", "C", "C", "C", "C", "C", "C", "C", "C", "C", "C", "C", "C", "C", "C", "C", "C", "C", "C", "C", "C", "C", "C", "C", "C", "C", "C", "C", "C", "C", "C", "C", "C", "C", "C", "C", "C", "C", "C", "C", "C", "C", "C", "C", "C", "C", "C", "C", "C", "C", "C", "C", "C", "C", "C", "C", "C", "C", "C", "C", "C", "C", "C", "C", "C", "C", "C", "C", "C", "C", "C", "C", "C", "C", "C", "C", "C", "C", "C", "C", "C", "C", "C", "C", "C", "C", "C", "C", "C", "C", "C", "C", "C", "C", "C", "C", "C", "C", "C", "C", "C", "C", "C", "C", "C", "C", "C", "C", "C", "C", "C", "C", "C", "C", "H", "H", "H", "H", "H", "H", "H", "H", "H", "H", "H", "H", "Cu", "Cu", "Cu", "Cu", "Cu", "Hf", "Hf", "Hf", "Hf", "Hf", "Hf", "Hf", "Hf", "Hf", "Hf", "Cu", "Cu", "Cu", "Cu", "Cu", "Hf", "Hf", "Hf", "Hf", "Hf", "Hf", "Hf", "Hf", "Hf", "Hf", "Cu", "Cu", "Cu", "Cu", "Cu", "Hf", "Hf", "Hf", "Hf", "Hf"], "cartesian_positions_angstrom": [[-6.99, 1.142, -14.319], [-5.481, 5.416, -14.321], [-2.458, 6.837, -14.321], [-3.969, 2.565, -14.32], [-0.948, 3.99, -14.32], [-6.236, 3.285, -12.873], [-4.72, 0.428, -12.869], [-3.213, 4.7, -12.877], [-1.707, 1.848, -12.881], [-0.196, 6.127, -12.879], [-1.256, 1.208, -10.343], [-3.777, 4.769, -10.341], [-2.516, 6.803, -10.337], [-7.553, 3.243, -10.34], [-5.034, 6.803, -10.341], [-2.515, 3.242, -10.339], [0.002, 6.804, -10.341], [-1.257, 4.767, -10.334], [-5.032, 3.242, -10.339], [-3.775, 1.21, -10.34], [-6.295, 1.209, -10.335], [-6.293, 4.77, -10.337], [-2.517, 6.212, -9.417], [-1.257, 5.359, -9.414], [-1.258, 1.8, -9.419], [-2.516, 2.653, -9.417], [-7.552, 2.652, -9.419], [-3.775, 5.36, -9.416], [-3.775, 1.799, -9.417], [-7.551, 6.211, -9.418], [-5.034, 6.212, -9.417], [-5.033, 2.652, -9.417], [-6.292, 5.359, -9.416], [-6.293, 1.8, -9.415], [-1.257, 0.888, -8.188], [-3.776, 4.447, -8.187], [-2.516, 0.004, -8.187], [-2.517, 3.564, -8.186], [-1.257, 4.446, -8.186], [-3.776, 0.888, -8.187], [-7.552, 0.003, -8.188], [-5.034, 7.125, -8.187], [-5.034, 3.564, -8.187], [-7.551, 3.562, -8.187], [-6.293, 4.447, -8.185], [-6.294, 0.887, -8.187], [-1.259, 1.78, -6.925], [-2.518, 2.672, -6.925], [-1.258, 5.34, -6.926], [-2.517, 6.232, -6.925], [-3.776, 5.34, -6.925], [0.001, 6.232, -6.925], [0.001, 2.672, -6.924], [-3.776, 1.78, -6.925], [-5.034, 6.233, -6.925], [-6.294, 1.78, -6.926], [-5.035, 2.671, -6.925], [-6.293, 5.341, -6.925], [-2.518, 3.561, -5.666], [-2.519, 7.121, -5.666], [-1.258, 0.89, -5.667], [-5.034, 3.561, -5.666], [0.002, 7.12, -5.665], [-7.553, 3.561, -5.665], [-3.777, 0.892, -5.666], [-6.293, 0.891, -5.667], [-5.035, 7.121, -5.665], [-1.259, 4.452, -5.667], [-3.776, 4.453, -5.665], [-6.294, 4.451, -5.666], [-2.516, 2.672, -4.407], [-3.776, 1.781, -4.406], [-5.036, 2.671, -4.406], [0.0, 2.671, -4.406], [-2.517, 6.232, -4.406], [-1.258, 1.779, -4.407], [-3.776, 5.341, -4.405], [-6.295, 1.779, -4.406], [-5.036, 6.232, -4.406], [-1.259, 5.34, -4.406], [-0.0, 6.231, -4.406], [-6.294, 5.34, -4.406], [0.0, 0.0, -3.147], [-1.259, 4.451, -3.147], [0.0, 3.561, -3.147], [-1.259, 0.89, -3.147], [-5.036, 0.0, -3.147], [-6.294, 4.451, -3.147], [-5.036, 3.561, -3.147], [-6.294, 0.89, -3.147], [-2.518, 0.0, -3.147], [-3.777, 4.451, -3.147], [-2.518, 3.561, -3.147], [-3.777, 0.89, -3.147], [-6.294, 1.78, -1.888], [0.0, 6.231, -1.888], [-6.294, 5.341, -1.888], [0.0, 2.67, -1.888], [-3.777, 1.78, -1.888], [-5.036, 6.231, -1.888], [-3.777, 5.341, -1.888], [-5.036, 2.67, -1.888], [-1.259, 1.78, -1.888], [-2.518, 6.231, -1.888], [-1.259, 5.341, -1.888], [-2.518, 2.67, -1.888], [-5.036, 3.561, -0.629], [-6.294, 0.89, -0.629], [-5.036, 0.0, -0.629], [-6.294, 4.451, -0.629], [-2.518, 3.561, -0.629], [-3.777, 0.89, -0.629], [-2.518, 0.0, -0.629], [-3.777, 4.451, -0.629], [0.0, 3.561, -0.629], [-1.259, 0.89, -0.629], [0.0, 0.0, -0.629], [-1.259, 4.451, -0.629], [-3.777, 5.341, 0.629], [-5.036, 2.67, 0.629], [-3.777, 1.78, 0.629], [-5.036, 6.231, 0.629], [-1.259, 5.341, 0.629], [-2.518, 2.67, 0.629], [-1.259, 1.78, 0.629], [-2.518, 6.231, 0.629], [-6.294, 5.341, 0.629], [-7.553, 2.67, 0.629], [-6.294, 1.78, 0.629], [-7.553, 6.231, 0.629], [-2.518, 0.0, 1.888], [-3.777, 4.451, 1.888], [-2.518, 3.561, 1.888], [-3.777, 0.89, 1.888], [0.0, 0.0, 1.888], [-1.259, 4.451, 1.888], [0.0, 3.561, 1.888], [-1.259, 0.89, 1.888], [-5.036, 0.0, 1.888], [-6.294, 4.451, 1.888], [-5.036, 3.561, 1.888], [-6.294, 0.89, 1.888], [-1.259, 1.78, 3.147], [-2.518, 6.231, 3.147], [-1.259, 5.341, 3.147], [-2.518, 2.67, 3.147], [-6.294, 1.78, 3.147], [-7.553, 6.231, 3.147], [-6.294, 5.341, 3.147], [-7.553, 2.67, 3.147], [-3.777, 1.78, 3.147], [-5.036, 6.231, 3.147], [-3.777, 5.341, 3.147], [-5.036, 2.67, 3.147], [-3.776, 0.891, 4.407], [-5.036, 0.0, 4.406], [-2.517, 3.56, 4.407], [-6.293, 4.451, 4.406], [-7.553, 3.56, 4.407], [-6.295, 0.891, 4.406], [-7.552, -0.002, 4.407], [-3.776, 4.451, 4.406], [-1.256, 0.892, 4.407], [-1.259, 4.451, 4.406], [-2.516, 0.002, 4.404], [-5.035, 3.56, 4.407], [0.002, 2.67, 5.665], [-6.294, 5.341, 5.664], [-5.034, 6.231, 5.665], [-2.517, 2.671, 5.666], [-3.776, 1.781, 5.664], [-7.554, 6.231, 5.666], [-1.259, 5.34, 5.665], [-5.035, 2.67, 5.665], [-2.516, 6.234, 5.663], [-3.774, 5.341, 5.665], [-6.293, 1.779, 5.665], [-1.258, 1.782, 5.665], [-7.553, 0.004, 6.926], [-6.294, 4.447, 6.927], [-5.035, 0.004, 6.926], [-2.517, 7.126, 6.928], [-1.257, 4.448, 6.927], [-2.518, 3.567, 6.926], [-3.778, 4.449, 6.926], [-5.034, 3.564, 6.925], [-7.553, 3.564, 6.925], [-6.294, 0.886, 6.926], [-3.777, 0.887, 6.924], [-1.258, 0.887, 6.924], [-7.554, 6.212, 8.154], [-2.518, 6.212, 8.158], [-6.295, 5.363, 8.155], [-1.259, 5.362, 8.155], [-3.777, 5.36, 8.156], [-6.295, 1.798, 8.155], [-5.036, 2.65, 8.152], [-3.776, 1.8, 8.153], [-5.035, 6.213, 8.155], [-2.516, 2.651, 8.153], [-7.553, 2.651, 8.153], [-1.258, 1.799, 8.152], [-7.555, 6.803, 9.078], [-3.775, 1.21, 9.075], [-1.257, 4.772, 9.079], [-5.038, 3.242, 9.074], [-3.778, 4.769, 9.077], [-2.518, 3.242, 9.078], [-6.295, 1.207, 9.077], [-5.034, 6.805, 9.075], [-7.551, 3.24, 9.075], [-6.295, 4.771, 9.084], [-1.262, 1.209, 9.075], [-2.517, 6.804, 9.084], [-0.081, 0.729, 11.526], [-1.603, 3.595, 11.524], [-3.104, 6.431, 11.527], [-4.621, 2.162, 11.533], [-6.13, 5.006, 11.525], [-2.351, 1.449, 12.967], [-5.373, 0.022, 12.97], [-6.887, 2.872, 12.969], [-3.864, 4.298, 12.97], [-0.841, 5.721, 12.972], [-0.087, 0.737, 14.971], [-6.129, 5.008, 14.972], [-4.618, 2.16, 14.97], [-3.107, 6.434, 14.971], [-1.598, 3.584, 14.972], [-2.354, 1.449, 16.619], [-0.841, 5.721, 16.616], [-6.883, 2.872, 16.616], [-5.374, 0.025, 16.617], [-3.864, 4.296, 16.616], [-0.086, 0.736, 18.283], [-6.129, 5.009, 18.284], [-4.619, 2.161, 18.284], [-3.108, 6.433, 18.283], [-1.597, 3.585, 18.283], [-2.353, 1.448, 20.295], [-0.842, 5.722, 20.296], [-6.885, 2.872, 20.296], [-5.374, 0.024, 20.296], [-3.863, 4.297, 20.296], [-4.618, 2.161, 21.957], [-3.108, 6.434, 21.959], [-1.598, 3.585, 21.959], [-0.088, 0.736, 21.959], [-6.128, 5.009, 21.959], [-2.352, 1.449, 23.617], [-0.842, 5.722, 23.616], [-6.884, 2.873, 23.616], [-5.374, 0.025, 23.616], [-3.864, 4.296, 23.617]]}}, {"contact_face": "(101)", "contact_strains_percent": [3.8, -5.5], "area_angstrom2": 35.9, "formula": "C128H16Cu10Hf16", "electron_barrier_eV": 4.83, "hole_barrier_eV": 0.47, "interface_energy_J_per_m2": 1.26, "k_mesh": [6, 6, 1], "largest_force_eV_per_angstrom": 0.217, "relaxation_settled": true, "thickest_mixed_layer_angstrom": 0.0, "contact_atoms": 26, "contact_atoms_over_3.6_angstrom_from_the_semiconductors": 22, "structure_from_the_learned_potential": {"lattice_angstrom": [[5.035, 3.561, 0.0], [-5.035, 3.561, 0.0], [-4.178, 0.605, 37.204]], "species": ["Cu", "Cu", "Hf", "Hf", "Hf", "Hf", "Cu", "Cu", "H", "H", "H", "H", "H", "H", "H", "H", "C", "C", "C", "C", "C", "C", "C", "C", "C", "C", "C", "C", "C", "C", "C", "C", "C", "C", "C", "C", "C", "C", "C", "C", "C", "C", "C", "C", "C", "C", "C", "C", "C", "C", "C", "C", "C", "C", "C", "C", "C", "C", "C", "C", "C", "C", "C", "C", "C", "C", "C", "C", "C", "C", "C", "C", "C", "C", "C", "C", "C", "C", "C", "C", "C", "C", "C", "C", "C", "C", "C", "C", "C", "C", "C", "C", "C", "C", "C", "C", "C", "C", "C", "C", "C", "C", "C", "C", "C", "C", "C", "C", "C", "C", "C", "C", "C", "C", "C", "C", "C", "C", "C", "C", "C", "C", "C", "C", "C", "C", "C", "C", "C", "C", "C", "C", "C", "C", "C", "C", "C", "C", "C", "C", "C", "C", "C", "C", "H", "H", "H", "H", "H", "H", "H", "H", "Cu", "Cu", "Hf", "Hf", "Hf", "Hf", "Cu", "Cu", "Hf", "Hf", "Hf", "Hf", "Cu", "Cu", "Hf", "Hf", "Hf", "Hf"], "cartesian_positions_angstrom": [[-0.3, 4.381, -15.546], [-3.14, 2.538, -15.513], [1.778, 1.554, -14.517], [4.299, 3.308, -14.48], [-1.064, 2.595, -13.61], [1.497, 4.332, -13.481], [-3.676, 3.338, -12.663], [-1.254, 5.07, -12.626], [-1.252, 4.77, -10.341], [-1.263, 1.214, -10.331], [1.26, 4.762, -10.328], [0.006, 6.797, -10.337], [1.266, 1.214, -10.331], [0.014, 3.253, -10.319], [2.52, 3.252, -10.32], [-2.523, 3.246, -10.327], [-1.261, 1.799, -9.406], [1.26, 1.8, -9.405], [0.001, 2.649, -9.406], [-1.258, 5.363, -9.408], [0.001, 6.211, -9.411], [2.518, 2.651, -9.406], [1.26, 5.359, -9.406], [-2.52, 2.65, -9.405], [0.003, 3.564, -8.178], [-3.774, 4.447, -8.176], [3.78, 4.446, -8.178], [2.522, 3.56, -8.176], [-1.256, 4.447, -8.181], [5.04, 3.562, -8.18], [-2.515, 3.565, -8.178], [1.263, 4.447, -8.178], [-0.0, 2.671, -6.916], [2.516, 2.67, -6.915], [1.258, 1.776, -6.917], [-1.258, 1.776, -6.918], [-1.259, 5.34, -6.919], [-0.001, 6.231, -6.921], [1.258, 5.341, -6.918], [-2.516, 2.67, -6.919], [2.516, 3.559, -5.659], [-0.001, 3.561, -5.659], [-1.262, 4.45, -5.661], [1.256, 0.888, -5.66], [5.034, 3.557, -5.663], [3.776, 4.45, -5.66], [1.259, 4.452, -5.663], [-2.52, 3.558, -5.66], [2.518, 2.671, -4.404], [0.0, 6.229, -4.405], [1.262, 1.778, -4.406], [-1.26, 5.34, -4.403], [-2.516, 2.668, -4.404], [-1.257, 1.778, -4.403], [1.26, 5.339, -4.406], [0.002, 2.668, -4.404], [-2.518, 3.561, -3.147], [1.259, 4.451, -3.147], [0.0, 0.0, -3.147], [-1.259, 4.451, -3.147], [0.0, 3.561, -3.147], [-1.259, 0.89, -3.147], [2.518, 3.561, -3.147], [1.259, 0.89, -3.147], [-1.259, 5.341, -1.888], [-2.518, 2.67, -1.888], [1.259, 1.78, -1.888], [0.0, 6.231, -1.888], [1.259, 5.341, -1.888], [0.0, 2.67, -1.888], [-1.259, 1.78, -1.888], [2.518, 2.67, -1.888], [0.0, 0.0, -0.629], [-1.259, 4.451, -0.629], [2.518, 3.561, -0.629], [1.259, 0.89, -0.629], [-2.518, 3.561, -0.629], [1.259, 4.451, -0.629], [0.0, 3.561, -0.629], [-1.259, 0.89, -0.629], [1.259, 1.78, 0.629], [0.0, 6.231, 0.629], [-1.259, 1.78, 0.629], [2.518, 2.67, 0.629], [-1.259, 5.341, 0.629], [-2.518, 2.67, 0.629], [1.259, 5.341, 0.629], [0.0, 2.67, 0.629], [2.518, 3.561, 1.888], [1.259, 0.89, 1.888], [0.0, 3.561, 1.888], [-1.259, 0.89, 1.888], [0.0, 0.0, 1.888], [-1.259, 4.451, 1.888], [-2.518, 3.561, 1.888], [1.259, 4.451, 1.888], [-1.259, 1.78, 3.147], [2.518, 2.67, 3.147], [1.259, 5.341, 3.147], [0.0, 2.67, 3.147], [1.259, 1.78, 3.147], [0.0, 6.231, 3.147], [-1.259, 5.341, 3.147], [-2.518, 2.67, 3.147], [-1.253, 4.45, 4.406], [-3.774, 4.455, 4.407], [-2.515, 3.565, 4.402], [0.004, 0.004, 4.402], [0.005, 3.56, 4.403], [3.781, 4.456, 4.407], [2.523, 3.564, 4.403], [1.262, 4.452, 4.406], [-1.259, 5.345, 5.659], [-0.0, 2.674, 5.661], [-1.259, 1.784, 5.663], [1.259, 1.785, 5.66], [1.26, 5.343, 5.662], [2.517, 2.677, 5.661], [0.001, 6.236, 5.661], [-2.517, 2.674, 5.658], [2.52, 3.565, 6.919], [0.0, 3.564, 6.917], [-1.259, 0.897, 6.92], [-2.517, 3.563, 6.915], [1.263, 0.898, 6.917], [0.002, 0.009, 6.915], [-1.259, 4.456, 6.918], [1.26, 4.456, 6.92], [2.519, 2.675, 8.181], [-1.257, 1.791, 8.177], [0.002, 6.237, 8.175], [1.26, 1.791, 8.175], [-2.516, 2.673, 8.18], [0.001, 2.674, 8.178], [1.26, 5.351, 8.18], [-1.255, 5.352, 8.176], [-0.0, 0.029, 9.404], [3.777, 4.439, 9.404], [-2.519, 3.595, 9.403], [2.516, 3.59, 9.408], [-1.257, 4.44, 9.406], [1.256, 4.439, 9.411], [-3.779, 4.442, 9.404], [-0.001, 3.585, 9.408], [0.002, 6.555, 10.327], [1.255, 1.474, 10.324], [-1.257, 1.473, 10.324], [2.514, 2.997, 10.328], [1.262, 5.026, 10.336], [-1.253, 5.032, 10.331], [-2.519, 3.004, 10.337], [-0.005, 3.001, 10.333], [-2.635, 3.054, 12.64], [-0.275, 4.764, 12.659], [4.644, 3.779, 13.479], [2.169, 1.96, 13.634], [1.839, 4.807, 14.48], [-0.665, 2.991, 14.529], [-0.79, 5.57, 15.538], [-3.64, 3.735, 15.563], [1.482, 2.63, 16.635], [3.972, 4.404, 16.63], [-1.38, 3.672, 17.509], [1.163, 5.444, 17.546], [-1.526, 6.141, 18.605], [-4.062, 4.359, 18.607], [0.798, 3.274, 19.667], [-1.696, 1.482, 19.703], [-2.015, 4.311, 20.571], [0.48, 6.089, 20.582]]}, "structure_relaxed_in_r2scan": {"lattice_angstrom": [[5.035, 3.561, 0.0], [-5.035, 3.561, 0.0], [-4.143, 0.692, 37.259]], "species": ["Cu", "Cu", "Hf", "Hf", "Hf", "Hf", "Cu", "Cu", "H", "H", "H", "H", "H", "H", "H", "H", "C", "C", "C", "C", "C", "C", "C", "C", "C", "C", "C", "C", "C", "C", "C", "C", "C", "C", "C", "C", "C", "C", "C", "C", "C", "C", "C", "C", "C", "C", "C", "C", "C", "C", "C", "C", "C", "C", "C", "C", "C", "C", "C", "C", "C", "C", "C", "C", "C", "C", "C", "C", "C", "C", "C", "C", "C", "C", "C", "C", "C", "C", "C", "C", "C", "C", "C", "C", "C", "C", "C", "C", "C", "C", "C", "C", "C", "C", "C", "C", "C", "C", "C", "C", "C", "C", "C", "C", "C", "C", "C", "C", "C", "C", "C", "C", "C", "C", "C", "C", "C", "C", "C", "C", "C", "C", "C", "C", "C", "C", "C", "C", "C", "C", "C", "C", "C", "C", "C", "C", "C", "C", "C", "C", "C", "C", "C", "C", "H", "H", "H", "H", "H", "H", "H", "H", "Cu", "Cu", "Hf", "Hf", "Hf", "Hf", "Cu", "Cu", "Hf", "Hf", "Hf", "Hf", "Cu", "Cu", "Hf", "Hf", "Hf", "Hf"], "cartesian_positions_angstrom": [[-0.259, 4.369, -15.592], [-3.147, 2.542, -15.597], [1.774, 1.588, -14.556], [4.335, 3.331, -14.517], [-1.036, 2.631, -13.676], [1.554, 4.362, -13.54], [-3.621, 3.422, -12.636], [-1.389, 5.16, -12.615], [-1.26, 4.769, -10.342], [-1.27, 1.208, -10.33], [1.251, 4.771, -10.338], [-0.006, 6.806, -10.338], [1.258, 1.216, -10.342], [-0.002, 3.238, -10.33], [2.517, 3.239, -10.338], [-2.532, 3.24, -10.337], [-1.267, 1.801, -9.41], [1.258, 1.796, -9.414], [-0.002, 2.647, -9.408], [-1.265, 5.361, -9.412], [-0.006, 6.214, -9.416], [2.512, 2.653, -9.414], [1.25, 5.358, -9.412], [-2.529, 2.651, -9.411], [-0.005, 3.565, -8.183], [-3.783, 4.446, -8.183], [3.776, 4.447, -8.18], [2.518, 3.564, -8.184], [-1.264, 4.448, -8.182], [5.031, 3.56, -8.183], [-2.522, 3.564, -8.184], [1.256, 4.446, -8.183], [0.0, 2.672, -6.922], [2.515, 2.674, -6.92], [1.258, 1.777, -6.921], [-1.26, 1.782, -6.922], [-1.262, 5.341, -6.92], [-0.004, 6.233, -6.92], [1.254, 5.34, -6.92], [-2.521, 2.671, -6.924], [2.52, 3.56, -5.661], [-0.001, 3.561, -5.664], [-1.262, 4.45, -5.663], [1.257, 0.889, -5.662], [5.034, 3.557, -5.66], [3.779, 4.452, -5.666], [1.26, 4.45, -5.665], [-2.519, 3.557, -5.666], [2.517, 2.668, -4.404], [0.004, 6.228, -4.402], [1.254, 1.78, -4.405], [-1.257, 5.341, -4.405], [-2.518, 2.673, -4.406], [-1.262, 1.778, -4.406], [1.262, 5.338, -4.406], [-0.005, 2.672, -4.406], [-2.518, 3.561, -3.147], [1.259, 4.451, -3.147], [0.0, 0.0, -3.147], [-1.259, 4.451, -3.147], [0.0, 3.561, -3.147], [-1.259, 0.89, -3.147], [2.518, 3.561, -3.147], [1.259, 0.89, -3.147], [-1.259, 5.341, -1.888], [-2.518, 2.67, -1.888], [1.259, 1.78, -1.888], [0.0, 6.231, -1.888], [1.259, 5.341, -1.888], [0.0, 2.67, -1.888], [-1.259, 1.78, -1.888], [2.518, 2.67, -1.888], [0.0, 0.0, -0.629], [-1.259, 4.451, -0.629], [2.518, 3.561, -0.629], [1.259, 0.89, -0.629], [-2.518, 3.561, -0.629], [1.259, 4.451, -0.629], [0.0, 3.561, -0.629], [-1.259, 0.89, -0.629], [1.259, 1.78, 0.629], [0.0, 6.231, 0.629], [-1.259, 1.78, 0.629], [2.518, 2.67, 0.629], [-1.259, 5.341, 0.629], [-2.518, 2.67, 0.629], [1.259, 5.341, 0.629], [0.0, 2.67, 0.629], [2.518, 3.561, 1.888], [1.259, 0.89, 1.888], [0.0, 3.561, 1.888], [-1.259, 0.89, 1.888], [0.0, 0.0, 1.888], [-1.259, 4.451, 1.888], [-2.518, 3.561, 1.888], [1.259, 4.451, 1.888], [-1.259, 1.78, 3.147], [2.518, 2.67, 3.147], [1.259, 5.341, 3.147], [0.0, 2.67, 3.147], [1.259, 1.78, 3.147], [0.0, 6.231, 3.147], [-1.259, 5.341, 3.147], [-2.518, 2.67, 3.147], [-1.258, 4.455, 4.408], [-3.772, 4.453, 4.408], [-2.514, 3.56, 4.406], [0.004, 0.001, 4.405], [0.0, 3.564, 4.402], [3.779, 4.452, 4.406], [2.518, 3.562, 4.404], [1.26, 4.453, 4.406], [-1.257, 5.343, 5.665], [0.002, 2.674, 5.661], [-1.254, 1.78, 5.665], [1.262, 1.784, 5.665], [1.261, 5.338, 5.666], [2.52, 2.675, 5.664], [0.004, 6.232, 5.664], [-2.515, 2.668, 5.665], [2.52, 3.559, 6.925], [0.0, 3.56, 6.919], [-1.255, 0.889, 6.923], [-2.514, 3.556, 6.924], [1.267, 0.892, 6.921], [0.008, -0.001, 6.922], [-1.258, 4.452, 6.921], [1.26, 4.449, 6.923], [2.522, 2.663, 8.184], [-1.252, 1.78, 8.183], [0.006, 6.224, 8.181], [1.261, 1.781, 8.184], [-2.513, 2.661, 8.184], [0.004, 2.666, 8.179], [1.264, 5.339, 8.185], [-1.253, 5.341, 8.185], [0.006, 0.018, 9.409], [3.78, 4.428, 9.413], [-2.51, 3.578, 9.409], [2.52, 3.576, 9.412], [-1.254, 4.429, 9.413], [1.262, 4.43, 9.416], [-3.769, 4.429, 9.414], [0.004, 3.575, 9.409], [0.009, 6.548, 10.334], [1.269, 1.463, 10.333], [-1.257, 1.456, 10.337], [2.52, 2.989, 10.336], [1.262, 5.018, 10.34], [-1.254, 5.023, 10.337], [-2.505, 2.984, 10.339], [0.004, 2.986, 10.33], [-2.522, 2.923, 12.605], [-0.339, 4.694, 12.627], [4.567, 3.744, 13.529], [2.138, 1.898, 13.692], [1.789, 4.775, 14.51], [-0.677, 2.951, 14.548], [-0.785, 5.556, 15.597], [-3.694, 3.727, 15.593], [1.484, 2.656, 16.669], [3.971, 4.426, 16.652], [-1.402, 3.686, 17.516], [1.159, 5.445, 17.575], [-1.522, 6.176, 18.625], [-4.054, 4.393, 18.622], [0.824, 3.34, 19.685], [-1.652, 1.542, 19.737], [-1.994, 4.365, 20.594], [0.5, 6.134, 20.589]]}}], "notes_on_the_results": {"notes": ["at hole barriers under 0.59 eV the Fermi level is inside r²SCAN's own valence band, whose holes may hold the barrier up", "the search could add or remove atoms at the chemical potentials given, as if from a reservoir, and the interface energy includes what that gained; had the two crystals been their only source, with pure elements left over, the same cells would give 1.23 J/m², or less if those elements reacted in turn"]}, "run_times": ["structure search with the learned potential PET-MAD, 2 runs (170 to 254 atoms): 1,088 to 1,515 s each on 16 vCPUs (AMD EPYC).", "r²SCAN relaxation in our DFT code, 2 runs (170 to 254 atoms): 166 to 1,297 s each on 16 vCPUs (AMD EPYC, Intel Xeon).", "r²SCAN single point in our DFT code, 2 runs (170 to 254 atoms): 609 to 1,191 s each on 16 vCPUs (AMD EPYC)."]}